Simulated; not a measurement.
{"material": "amorphous Si₉₅Al₅ oxynitride with 85% N", "nominal_atomic_percent": {"Al": 2.1, "N": 49.37, "O": 8.71, "Si": 39.82}, "how_its_cells_were_made": "The learned potential PET-MAD-S 1.6 cooled 6 melts of about 99 atoms (starting temperature 3700 to 4200 K) at 81 to 93 K/ps, with its pressure corrected to DFT's, to 45% of their starting temperature, and then to 300 K in a few ps. VASP, in r²SCAN+rVV10 without spin, then relaxed each glass's atoms and volume at 0 K. Springs kept the hot anions from pairing. So fast a quench leaves more disorder than a real glass has, and the composition may really crystallise or unmix.", "cell": "Number 6 of 6. One cell's values scatter about the glass's.", "atoms_in_the_cell": {"Al": 2, "N": 48, "O": 9, "Si": 39}, "structure": {"method": "A learned potential's quench, last relaxed in r²SCAN+rVV10 by our DFT code.", "cubic_cell_side_angstrom": 10.324, "positions_angstrom": {"Al": [[9.86, 5.71, 0.65], [6.13, 4.07, 7.53]], "N": [[7.44, 0.22, 3.07], [8.97, 6.55, 4.99], [1.43, 3.3, 7.79], [7.34, 4.39, 5.95], [7.15, 3.14, 3.44], [4.55, 9.61, 4.77], [10.16, 0.7, 7.05], [6.92, 10.08, 8.04], [3.47, 7.4, 9.99], [8.58, 6.85, 10.28], [4.55, 0.76, 7.01], [8.85, 2.71, 7.87], [6.6, 5.9, 3.46], [7.87, 2.91, 0.57], [2.5, 4.05, 4.48], [10.08, 4.12, 4.73], [9.86, 4.27, 9.9], [2.52, 8.14, 2.14], [8.37, 7.64, 7.52], [3.82, 5.55, 2.13], [4.93, 4.66, 4.69], [0.69, 8.28, 6.62], [6.01, 0.94, 0.44], [3.21, 1.82, 9.36], [3.99, 2.11, 4.71], [1.31, 1.89, 3.67], [2.06, 10.21, 8.31], [3.16, 4.49, 9.89], [0.24, 9.72, 3.17], [4.55, 9.54, 9.37], [6.11, 7.56, 8.66], [2.09, 0.11, 5.6], [1.57, 6.22, 8.45], [8.84, 9.37, 5.3], [0.27, 1.62, 9.8], [6.18, 2.44, 8.48], [4.12, 7.33, 4.15], [8.48, 8.0, 2.64], [2.17, 10.04, 0.67], [7.16, 1.26, 5.84], [4.16, 3.87, 7.21], [7.29, 5.04, 8.64], [1.31, 6.06, 0.91], [9.72, 2.92, 2.14], [1.52, 5.78, 6.12], [4.85, 9.22, 1.9], [3.63, 7.75, 7.07], [7.26, 9.2, 0.54]], "O": [[9.63, 5.1, 7.3], [5.43, 3.64, 0.69], [6.15, 8.04, 6.04], [3.25, 2.92, 1.99], [10.13, 8.82, 0.77], [1.24, 6.21, 3.48], [9.12, 1.59, 4.52], [8.73, 5.28, 2.26], [2.83, 10.31, 3.18]], "Si": [[3.08, 3.35, 8.55], [8.17, 6.52, 3.39], [1.95, 7.16, 7.03], [8.82, 0.65, 6.03], [3.83, 3.7, 5.53], [1.24, 5.09, 4.63], [1.16, 9.93, 6.92], [2.82, 2.66, 3.53], [9.36, 7.89, 6.13], [3.55, 8.89, 0.68], [1.1, 9.19, 1.71], [6.56, 4.46, 4.46], [8.85, 9.43, 3.54], [3.79, 0.6, 5.48], [8.74, 4.17, 8.61], [6.36, 10.12, 1.73], [7.61, 6.67, 8.88], [9.65, 2.75, 0.38], [8.92, 4.95, 5.74], [4.59, 8.13, 5.6], [8.59, 8.24, 0.89], [10.2, 2.71, 3.75], [3.92, 4.12, 1.08], [1.0, 4.93, 7.5], [6.9, 8.46, 7.4], [6.3, 9.94, 9.66], [1.78, 0.83, 9.8], [1.48, 0.26, 4.01], [3.69, 0.45, 8.42], [4.43, 7.88, 8.68], [6.33, 2.5, 10.21], [8.13, 3.63, 2.1], [3.85, 8.94, 3.29], [0.05, 2.12, 8.08], [2.27, 6.43, 2.23], [2.38, 6.04, 9.91], [4.82, 5.93, 3.52], [6.23, 1.18, 7.31], [7.39, 1.58, 4.14]]}}, "density": {"method": "The volume that VASP's r²SCAN+rVV10 gave after the learned potential's quench.", "known_error": "It was 4% from the measured density (root mean square) in 45 oxide glasses and dense films.", "g_per_cm3": 2.97}, "thermal_conductivity": {"method": "Calculated by the harmonic theory of Allen and Feldman, in r²SCAN+rVV10 without spin, by our plane-wave PAW DFT code. That relaxed the cell's atoms again at its volume, to 0.003 eV/Å, and found its force constants by perturbation theory, at 500 eV and Γ. They were interpolated to 4×4×4 wavevectors, with the long-ranged forces of the Born charges. A mode's diffusivity sums its couplings to the others by the heat flux, and we gave that sum's delta function a Gaussian's standard deviation of 1.9 meV, which is four spacings of the lower half of the modes. The modes have Bose–Einstein statistics, and the structure is frozen at every temperature. Anharmonicity, the long free paths of sound waves, any electrons' heat and a film's interfaces are left out.", "known_error": "It usually reads low, and it failed its check on films. For about 55 bulk oxide glasses at room temperature, it gave a median 0.8 of the measured value, and 0.65 to 1.1 for eight in ten. About a quarter of those were measured as diffusivities, which we multiplied by our own heat capacities. For 19 oxide and nitride films the median was 0.8 too, but that range was 0.5 to 1.6, and it predicted the changes between one laboratory's films no better than assuming none. In–Zn and In–Ga–Zn oxides read 0.45 to 0.75, and no oxide of Hf or Zr could be checked. Other temperatures are nearly unchecked, and the cold values can be much lower still, as Si₃N₄'s was at 100 K.", "cautions": ["Some of these results are doubtful; see the notes after them."], "at_300_k_w_per_m_k": 1.43, "along_x_y_and_z_at_300_k_w_per_m_k": [1.38, 1.33, 1.59], "by_temperature_w_per_m_k": {"100 K": 0.514, "150 K": 0.841, "200 K": 1.1, "250 K": 1.29, "300 K": 1.43, "400 K": 1.63, "500 K": 1.75, "600 K": 1.82}, "notes_on_the_results": {"cautions": ["In this cell, the Bragg reflections are near or over our limit for a glass, so there may be some crystalline order.", "In this cell, halving or doubling the Gaussian changes the value at 100 K by 23%."]}}, "dielectric_response": {"method": "Perturbation theory in r²SCAN+rVV10 by our DFT code, on a shifted 2×2×2 mesh, with the ions' part from the harmonic modes at Γ. One soft mode can dominate that part in a cell.", "known_error": "These weren't themselves checked against measurements. In 356 oxide cells both constants were a median 2% above those of a method in VASP, whose static constant erred by about 25% against measured oxides. That one was 1.6 to 1.8 times too high for five of nine films with much La or Zr, and only 0.4 to 0.6 of the four highest measured constants, those of Nb₂O₅, SrTa₂O₆, LaLuO₃ and a bismuth borate.", "electronic_dielectric_constant": 3.81, "static_dielectric_constant": 7.66, "mean_born_charges_e": {"Al": 2.92, "N": -2.4, "O": -2.09, "Si": 3.29}}, "run_times": ["r²SCAN+rVV10 relaxation, perturbation theory with a field and Allen–Feldman sums in our DFT code (98 atoms): 336 s on 16 vCPUs (AMD EPYC)."]}